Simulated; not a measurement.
{"formula": "Li4TaNb3O12", "space_group": "R3", "property": "a calculation that gave no result", "of": {"calculation": "a search for hops corrected by DFT", "settings": {"ion": "Li", "by": "interstitial", "directions": 1}}, "method": {"name": "a search for hops corrected by DFT, for the crystal as relaxed in r²SCAN", "program": "UPET 0.3.1, and the DFT code"}, "notes": ["The remaining notes are on the crystal's structure and ground state.", "In a wide-gap oxide of Ti, V, Nb, Ta, Mo or W, the gap in r²SCAN is typically 0 to 15% below the measured edge of absorption, by our tests."], "structure": {"cell": {"a": 5.137, "c": 27.725}, "sites": [["Li", "3a", 0, 0, 0], ["Li", "3a", 0, 0, 0.248], ["Li", "3a", 0, 0, 0.4984], ["Li", "3a", 0, 0, 0.7486], ["Ta", "3a", 0, 0, 0.3573], ["Nb", "3a", 0, 0, 0.1076], ["Nb", "3a", 0, 0, 0.6077], ["Nb", "3a", 0, 0, 0.8577], ["O", "9b", 0.0099, 0.3783, 0.4732], ["O", "9b", 0.0105, 0.6318, 0.723], ["O", "9b", 0.0101, 0.6316, 0.2232], ["O", "9b", 0.0108, 0.3799, 0.9732]], "relaxed_in": "r²SCAN", "starting_structure": "an ordered model of a disordered alloy, made by putting other elements into a structure from the Materials Project or the Crystallography Open Database and relaxing it with the learned potential PET-OMat"}, "ground_state": {"method": "r²SCAN", "program": "dft", "energy_above_hull_meV_per_atom": 1, "magnetic_order": "none"}, "notes_on_the_results": {"notes": ["No barrier is given for interstitial Li, since one candidate hop's saddle wasn't reached or wasn't sought, and the learned potential's rough energy halfway along it leaves open that this hop gives a lower path. The search ran in the learned potential PET-MAD, in a supercell of 80 atoms that repeats every 10.3 Å, with the crystal's lattice held. The interstitial is made by adding Li⁺, against a uniform background charge. As the potential relaxes it in this supercell, without DFT, the interstitial can rest in several forms. Form A is at (0.00, 0.00, 0.44), with 6 O at 2.01 to 2.12 Å and 1 Ta at 2.49 Å. Form B, which is 0.03 eV higher, is at (0.33, 0.67, 0.36), with 6 O at 2.02 to 2.12 Å and 1 Nb at 2.49 Å. Form C, which is 0.03 eV higher, is at (0.67, 0.33, 0.52), with 6 O at 2.02 to 2.11 Å and 1 Nb at 2.47 Å. Form D, which is 0.05 eV higher, is at (0.33, 0.67, 0.61), with 6 O at 2.03 to 2.11 Å and 1 Nb at 2.49 Å. In r²SCAN, form A is the lowest, and form B is 0.02 eV higher, form D is 0.04 eV higher and form C is 0.04 eV higher. Energies are counted from the interstitial's lowest form, and the potential's values, in the same supercell, are in brackets. Those, and the lengths of the hops, come from structures that the potential relaxed and DFT didn't. The interstitial's hops calculated in r²SCAN are one from form A to form C, in which 2 atoms move together, by 3.03 and 1.61 Å, with its saddle at 0.81 eV (0.75); one from form C to form D, in which 2 atoms move together, by 3.05 and 1.62 Å, at 0.82 eV (0.79); one from form A to form B, in which 2 atoms move together, by 3.04 and 1.62 Å, at 0.82 eV (0.78); one from form B to form D, in which 2 atoms move together, by 3.03 and 1.67 Å, at 0.87 eV (0.85); one from form A to form B, of 3.76 Å, at 1.13 eV (1.12); one from form C to form C, in which 2 atoms move together, by 3.05 and 3.04 Å, at 1.18 eV (1.16); one from form A to form C, of 3.74 Å, at 1.18 eV (1.10); one from form A to form A, in which 2 atoms move together, by 3.05 and 3.04 Å, at 1.22 eV (1.18). For the lowest interstitial, the form that is 0.02 eV higher, the form that is 0.04 eV higher, the form that is 0.04 eV higher, the saddle at 0.81 eV, the saddle at 0.82 eV, the saddle at 0.87 eV, the saddle at 1.18 eV and the saddle at 1.22 eV, DFT's energy is that of a structure which the potential relaxed and DFT didn't. The potential's own energies, on structures that it relaxed and DFT didn't, give 0.75 eV in this supercell. Taken as they stand, DFT's give a path in the ab plane at 0.81 eV. That figure fails a check, so it may be far off, and doesn't count as a value. The potential's own figures are also in doubt, since the top of a hop that may decide the barrier changes from 1.16 to 0.05 eV between supercells of 80 and 320 atoms. So large a fall of the potential's barrier probably isn't an effect of the cell's size. In 16 of 18 such falls that we tested, the saddle had slid off as it was relaxed again in the larger cell. Within one search, any second potential only recalculates the energies, with no atom moved, and its figures aren't given here."]}, "run_times": {"this_calculation": ["The learned potential PET-MAD, relaxations and nudged elastic bands for an interstitial's hops (81 atoms, at least 9 paths, minima and saddles relaxed again with 321 atoms): 21 min on 16 vCPUs (AMD EPYC).", "The learned potential PET-MAD, finite-difference Hessian to precondition DFT's steps, 12 runs (81 atoms): 52 s to 2.4 min each on 4 vCPUs, summing to 13 min.", "r²SCAN single point, 15 runs (81 atoms, 1 k-point, charged cell): 11 to 20 s each on 4 vCPUs, summing to 3.9 min.", "Together these used 6.7 vCPU-hours."]}}